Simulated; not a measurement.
{"material": "amorphous Fe₆₁B₂₀Hf₁₉", "nominal_atomic_percent": {"B": 20.0, "Fe": 61.0, "Hf": 19.0}, "how_its_cells_were_made": "The learned potential PET-OMat-S 1.0 cooled 4 melts of about 100 atoms (starting temperature 3600 to 4200 K) at 100 to 110 K/ps, with its pressure corrected to DFT's, to 45% of their starting temperature, and then to 300 K in a few ps. VASP, in r²SCAN at one k-point, with collinear spin from a ferromagnetic start, then relaxed each glass's atoms and volume at 0 K. So fast a quench leaves more disorder than a real glass has, and the composition may really crystallise or unmix.", "cell": "Number 3 of 4. One cell's values scatter about the glass's.", "atoms_in_the_cell": {"B": 20, "Fe": 61, "Hf": 19}, "structure": {"method": "A learned potential's quench, relaxed in r²SCAN by VASP.", "cubic_cell_side_angstrom": 10.699, "positions_angstrom": {"B": [[9.03, 5.94, 10.28], [10.12, 5.37, 9.03], [4.38, 5.83, 5.64], [3.28, 2.48, 7.43], [5.75, 0.66, 9.43], [3.14, 5.85, 2.39], [2.7, 2.52, 3.54], [0.0, 0.91, 10.3], [7.83, 3.36, 7.86], [2.98, 8.95, 6.2], [8.62, 4.77, 0.86], [1.89, 9.03, 1.22], [1.9, 3.71, 0.09], [9.32, 3.13, 0.44], [5.58, 1.59, 5.33], [6.62, 10.67, 8.03], [6.82, 7.53, 6.16], [4.03, 6.5, 9.58], [1.7, 3.15, 4.86], [7.79, 4.0, 3.95]], "Fe": [[9.51, 9.89, 10.46], [5.74, 3.61, 4.31], [6.58, 10.61, 3.0], [1.24, 2.76, 6.99], [10.69, 6.74, 7.2], [4.83, 7.88, 5.73], [0.46, 2.52, 0.92], [1.21, 7.02, 1.96], [6.9, 5.62, 10.64], [3.53, 2.15, 5.43], [5.34, 6.42, 7.56], [9.99, 4.44, 7.22], [3.0, 8.1, 10.25], [2.45, 0.39, 6.89], [3.03, 4.41, 6.6], [0.0, 2.87, 9.3], [9.23, 3.65, 2.51], [6.93, 9.7, 9.95], [6.6, 5.75, 5.19], [4.74, 1.92, 0.07], [5.76, 7.51, 9.64], [0.01, 4.81, 0.33], [2.43, 5.7, 0.29], [8.28, 7.85, 10.35], [10.27, 3.38, 4.86], [7.26, 3.17, 0.59], [9.49, 10.03, 4.1], [1.22, 9.87, 10.12], [9.49, 2.2, 7.03], [7.15, 1.64, 6.93], [7.39, 7.78, 3.93], [8.92, 10.54, 6.72], [6.24, 2.83, 9.21], [0.48, 1.79, 3.24], [9.6, 8.84, 8.33], [2.7, 1.98, 1.59], [1.8, 9.07, 8.18], [10.37, 7.9, 3.71], [9.17, 6.64, 1.77], [8.33, 9.16, 2.1], [0.19, 0.48, 8.14], [4.58, 1.33, 3.3], [8.03, 3.91, 5.94], [4.66, 6.22, 0.81], [4.9, 1.26, 7.54], [1.06, 5.13, 5.71], [10.55, 8.97, 1.67], [4.98, 6.32, 3.48], [4.16, 10.48, 5.35], [6.81, 2.45, 2.66], [3.42, 7.88, 1.96], [1.09, 0.31, 1.38], [7.11, 5.23, 2.45], [1.36, 4.71, 8.68], [8.78, 8.13, 5.97], [4.76, 9.02, 3.54], [8.64, 4.04, 9.5], [6.59, 0.74, 0.8], [3.49, 4.46, 4.28], [7.15, 8.61, 7.89], [0.33, 1.03, 5.5]], "Hf": [[2.17, 10.24, 3.61], [9.35, 5.81, 4.66], [6.62, 9.97, 5.61], [3.96, 4.16, 9.34], [5.55, 3.77, 6.77], [8.31, 1.64, 4.6], [1.22, 4.42, 2.74], [9.09, 0.98, 1.69], [7.96, 6.09, 7.89], [0.36, 7.37, 10.03], [0.54, 9.11, 6.03], [4.05, 10.28, 0.99], [8.37, 1.26, 9.3], [4.47, 9.46, 8.2], [2.75, 6.81, 7.55], [4.55, 3.88, 1.85], [2.49, 7.12, 4.43], [2.37, 1.46, 9.54], [6.26, 7.98, 1.51]]}}, "density": {"method": "The volume that VASP's r²SCAN gave after the learned potential's quench.", "known_error": "Against 31 measured amorphous metals it was 3% high on average, and its root-mean-square error in a change was 9%.", "g_per_cm3": 9.51}}